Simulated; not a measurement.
{"formula": "ScMo6S8", "space_group": "R-3", "property": "plasma frequency and Fermi velocity", "method": {"name": "r²SCAN", "program": "The DFT code and BoltzTraP2 26.3.1", "known_error": "In our tests on 28 metals, its plasma frequencies missed the measured ones by 13% in the median and were mostly too high, most of all in the magnets Fe and FeSn, at 1.7 and 2.6 times the measured."}, "notes": ["BoltzTraP2 interpolated the bands from 342 irreducible k-points. The sums over the Fermi surface are at 300 K, without spin–orbit coupling. The plasma frequency is Drude's, unscreened. All electrons are taken to have one mean free path λ, which isn't calculated. Correlations that make electrons heavier are left out."], "structure": {"cell": {"a": 9.144, "c": 11.024}, "sites": [["Sc", "3a", 0, 0, 0], ["Mo", "18f", 0.0192, 0.176, 0.3996], ["S", "6c", 0, 0, 0.2298], ["S", "18f", 0.0026, 0.6192, 0.748]], "relaxed_in": "r²SCAN", "starting_structure": "a calculated one from the Alexandria database"}, "values": {"plasma_frequency_eV": 1.59, "rms_fermi_velocity_1e5_m_per_s": 2.33, "resistivity_times_mean_free_path_1e-16_ohm_m2": 46.0, "lowest_plasma_frequency_eV": 1.07, "highest_plasma_frequency_eV": 2.31, "resistivity_times_mean_free_path_along_best_axis_1e-16_ohm_m2": 21.9, "resistivity_times_mean_free_path_along_worst_axis_1e-16_ohm_m2": 103}, "ground_state": {"method": "r²SCAN", "program": "dft", "energy_above_hull_meV_per_atom": 29, "magnetic_order": "none"}, "notes_on_the_results": {"notes": ["The plasma frequency is 1.07 eV in the ab plane and 2.31 along c, with a root mean square of 1.59. On their own k-mesh, these sums have 0.32 states per eV and atom at the Fermi level.", "The resistivity times λ is 103 × 10⁻¹⁶ Ω m² in the ab plane and 21.9 along c, with a harmonic mean of 46.0.", "The remaining notes are on the crystal's structure and ground state.", "The crystal lies 29 meV per atom above another structure of this formula, one built by analogy with a form of LaMo₆S₈, in space group P1.", "The ground state's Fermi level lies about 0.2 eV below a gap of about 0.7 eV, with 1 hole between them for every 15 atoms."]}, "run_times": {"this_property": ["r²SCAN single point with band energies, 5 runs (15 atoms, 196 k-points): from 7 s (bands at 46 k-points) to 24 s (bands at 320 k-points) on 16 vCPUs (AMD EPYC), summing to 84 s.", "BoltzTraP2, band interpolation and Boltzmann transport, 3 runs (15 atoms, 4 bands): from 3 s (46 irreducible k-points) to 3 s (342 irreducible k-points) on 4 vCPUs (AMD EPYC), summing to 9 s.", "Together these used 23 vCPU-minutes."]}}